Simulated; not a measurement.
{"formula": "Ag8SiS6", "space_group": "Pna2_1", "property": "relaxed structure and ground state", "method": {"name": "r²SCAN-L", "program": "VASP 6.6.1", "in_general": "The crystal is relaxed with density functional theory in VASP, a plane-wave PAW code, using r²SCAN-L, a meta-GGA functional that takes the density's Laplacian in place of the orbitals' kinetic energy, with spin. DFT starts from a learned potential's guess (PET-MAD or PET-OMat) where that lies near the starting structure, and from the starting structure too where the guess goes far. A few collinear magnetic orders are tried wherever a moment survives, and the relaxation keeps the starting symmetry unless such an order lowers it. All this is at 0 K, for perfectly ordered crystals, without zero-point energy, spin–orbit coupling, a Hubbard U or long-range dispersion forces. VASP gives the energies, forces and stresses, and our own optimiser moves the atoms and the cell, with the stress corrected for the finite cutoff. With moments it converges badly in VASP at these settings. In our tests on 16 small magnets a tenth of its runs failed, and only four crystals had a result after four or more hours on 16 CPUs. Four elements that it doesn't take here converged in it to energies that seem too low by over 0.1 eV per atom, and a compound could do the same.", "caveats": ["In our tests this functional took one or more elements, which it isn't run on, to energies that seem too low by over 0.1 eV per atom. A compound could do the same."]}, "structure": {"cell": {"a": 15.163, "b": 7.485, "c": 10.623}, "sites": [["Ag", "4a", 0.0122, 0.0115, 0], ["Ag", "4a", 0.0609, 0.2312, 0.226], ["Ag", "4a", 0.0681, 0.5743, 0.9058], ["Ag", "4a", 0.0894, 0.6114, 0.5796], ["Ag", "4a", 0.1337, 0.265, 0.7579], ["Ag", "4a", 0.2232, 1.005, 0.97], ["Ag", "4a", 0.2335, 0.8786, 0.5771], ["Ag", "4a", 0.2406, 0.6294, 0.7915], ["Si", "4a", 0.123, 0.7313, 0.2382], ["S", "4a", 0.0076, 0.7252, 0.1234], ["S", "4a", 0.1147, 0.828, 0.7555], ["S", "4a", 0.122, 0.5021, 0.3587], ["S", "4a", 0.1179, 0.2701, -0.0054], ["S", "4a", 0.1278, 0.9622, 0.358], ["S", "4a", 0.2348, 0.7291, 0.117]], "relaxed_in": "r²SCAN-L", "starting_structure": "a measured one from the Crystallography Open Database", "before_relaxation": {"space_group": "Pna2_1", "cell": {"a": 15.024, "b": 7.428, "c": 10.533}, "sites": [["Ag", "4a", 0.0158, 0.0078, 0], ["Ag", "4a", 0.0637, 0.2269, 0.2363], ["Ag", "4a", 0.0714, 0.5629, 0.9174], ["Ag", "4a", 0.0784, 0.5937, 0.5898], ["Ag", "4a", 0.1269, 0.2193, 0.7771], ["Ag", "4a", 0.2237, 0.9933, 0.9751], ["Ag", "4a", 0.2279, 0.8862, 0.5801], ["Ag", "4a", 0.2399, 0.6138, 0.7905], ["Si", "4a", 0.1235, 0.7294, 0.2498], ["S", "4a", 0.01, 0.7291, 0.1302], ["S", "4a", 0.114, 0.811, 0.7609], ["S", "4a", 0.1222, 0.4943, 0.3654], ["S", "4a", 0.1227, 0.2663, 0.0009], ["S", "4a", 0.1277, 0.9569, 0.3667], ["S", "4a", 0.2358, 0.7335, 0.1281]]}}, "values": {"volume_Å3_per_atom": 20.09, "density_g_per_cm3": 5.97, "formation_energy_eV_per_atom": -0.283, "band_gap_eV": 0.91, "least_direct_gap_eV": 0.91, "magnetic_order": "none"}, "measured": ["Measured at an unlisted temperature: a = 15.024 Å, b = 7.428 Å and c = 10.533 Å (Zeitschrift für Naturforschung B 32, 373, 1977; COD 7209375). The relaxed volume is 2.6% larger. In the measured cell, the relaxed fractional coordinates put the farthest atom 0.38 Å from its measured place. One Ag atom's 2 nearest Ag in the measured crystal lie at a mean of 3.09 Å, and in the relaxed one the same atoms lie at a mean of 3.24 Å. Either the calculation or the measurement may be at fault, since published coordinates are often much less sure than the cell."], "notes_on_the_results": {"notes": ["Relaxed Ag₈SiS₆: space group Pna2_1, 60 atoms in the primitive cell, 20.09 Å³ per atom, 5.97 g/cm³", "Neighbours: Ag1 has 4 S (2 at 2.51, 1 at 2.61 and 1 at 3.32 Å) and 3 Ag (1 at 3.00, 1 at 3.22 and 1 at 3.32 Å) [AgS₄, with angles of 88 to 133°; 1 more S at 3.54 Å]. Ag2 has 4 S at 2.62 to 2.72 Å and 4 Ag (2 at 3.00, 1 at 3.10 and 1 at 3.18 Å) [AgS₄ tetrahedron, angles 100 to 117°]. Ag3 and Ag7 have 4 S at 2.55 to 2.98 Å and 3 Ag at 2.91 to 3.10 Å [AgS₄, with angles of 84 to 143°; more S from 3.57 Å]. Ag4 has 3 S (1 at 2.50, 1 at 2.53 and 1 at 2.95 Å, the nearest two 151° apart) and 7 Ag at 2.96 to 3.32 Å [1 more S at 3.39 Å]. Ag5 and Ag6 have 4 S (3 at 2.51 to 2.63 and 1 at 3.11 to 3.28 Å) and 4 Ag at 2.97 to 3.28 Å. Ag8 has 2 S at 2.45 and 2.46 Å (170° apart) and 5 Ag at 2.91 to 3.22 Å. Si has 4 S (2 at 2.13, 1 at 2.14 and 1 at 2.15 Å) [SiS₄ tetrahedron]. S1 and S5 have 1 Si at 2.13 to 2.15 Å and 4 Ag at 2.46 to 2.95 Å. S2 has 8 Ag (5 at 2.45 to 2.72 and 3 at 3.11 to 3.32 Å). S3 has 1 Si at 2.14 Å and 4 Ag (3 at 2.53 to 2.64 and 1 at 2.98 Å). S4 has 6 Ag at 2.51 to 2.62 Å. S6 has 1 Si at 2.13 Å and 3 Ag (1 at 2.51, 1 at 2.59 and 1 at 2.70 Å). The shortest Ag–Si distance is 3.67 Å.", "DFT ends in this structure both from the starting structure and from a learned potential's guess.", "Formation energy: −0.283 eV per atom, from fcc Ag (space group Fm-3m), Si (space group Fd-3m) and orthorhombic S₈ (space group Fddd).", "Magnetism: no moments survive from a start with parallel spins.", "Band gap (r²SCAN-L): 0.91 eV, direct, at Γ."]}, "run_times": {"this_calculation": ["The learned potential PET-MAD, first guess at the structure, which DFT may not use (60 atoms): 17 s on 4 vCPUs (Intel Xeon).", "VASP, r²SCAN-L single point, 3 runs (60 atoms): from 32 min (4 k-points, spin-polarised, light settings) to 2.3 h (16 k-points) on 16 vCPUs, summing to 3.4 h.", "VASP, r²SCAN-L single point, 2 runs (60 atoms, 32 k-points): 59 to 94 min each on 32 vCPUs (AMD EPYC).", "The learned potential PET-OMat, finite-difference Hessian to precondition DFT's relaxation, 2 runs (60 atoms): 23 to 32 s each on 4 vCPUs (AMD EPYC).", "VASP, r²SCAN-L relaxation, 2 runs (60 atoms): 97 min (12 k-points, 5 steps) and 2.1 h (4 k-points, 9 steps) on 32 vCPUs (AMD EPYC).", "VASP, r²SCAN-L single point with band energies (60 atoms, 16 k-points, bands at 62 k-points): 2.2 h on 32 vCPUs (AMD EPYC).", "Together these used 327 vCPU-hours."]}}